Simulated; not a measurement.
{"film": "amorphous In–Ga oxide (In:Ga = 1:1)", "defect": "one H in an oxygen vacancy", "method": "Plane-wave PAW DFT in VASP 6.6.1, with the potentials In_d, Ga_d_GW, Zn, O and H, at 450 eV, in a periodic amorphous cell of about 72 metal atoms, made self-consistent at the one k-point (¼, ¼, ¼). Each run begins with a rough one in PBEsol, which in a charged cell gives a BRMIX warning, as it starts from neutral atoms. Every run is a single point at a structure that r²SCAN relaxed in our DFT code, in a cell that a learned potential had quenched. A defect's structure is a minimum from a search about one site. It needn't be the lowest there, nor its charge the stable one. The cell has one defect for about 100 O, and a uniform background cancels any charge. Its O are matched to the perfect film's by the least movement, which also names any vacant site, and a distance from the defect is from the nearest of that site and its H. r²SCAN and LAK are meta-GGAs, and HSE06 is a screened hybrid. A shift is a core electron's binding energy, as XPS sees it, less its element's mean in the perfect cell. An initial-state shift has no hole, and is that of the depth of r²SCAN's 1s level, for the metals too. A shift with the hole comes from the cost in total energy of taking an electron from one atom's O 1s, In 3d, Ga 2p or Zn 2p shell and out of the cell, while the valence electrons relax, without spin, and the atoms and the other core electrons are held. That cost less the 1s level's depth is set against its mean over eight O, or two atoms of that metal, drawn at random from the perfect cell, and the difference is added to the initial-state shift. A defect's cell is aligned with the perfect one on the levels of the half of the atoms that lie furthest from the defect. The atoms described are any hydroxyl's O, the nearest metal to any H on metal and, where electrons are trapped, the nearby metal or pair of metals whose spheres gain most s electrons in r²SCAN. Beside an H, those must also match the metals that hold the electrons in our DFT code. If that leaves no O or no metal, the most changed one is added, which is that within 4 Å whose 1s level the defect moves most, up or down. In, Ga and Zn count as bonded to O within 2.65, 2.35 and 2.5 Å, and to H within 2.45, 2.2 and 2.25, and H to O within 1.3.", "film's_making": "The film is modelled by 8 cubic, periodic and stoichiometric cells of 180 atoms, with no surface and no hydrogen of their own. A learned potential cooled each from a melt, at 10 K/ps from 1,900 to 700 K, at no pressure. r²SCAN relaxed the cells to zero pressure, though a cube keeps a shear stress of about 1 GPa, and aged them: it put a vacancy (neutral, and +2) or a proton at each O, or a hydride beside each metal atom, relaxed, undid that and relaxed again, and kept any form that was over 0.04 eV lower with no O–O or metal–metal bond. A wider search can still find lower ones. A sputtered or ALD film isn't made so, and its structure may differ.", "known_errors": "An initial-state shift can have the wrong sign beside a defect: in our first 450 or so defects, r²SCAN's hole added 0.4 to 1.0 eV at a hydroxyl, and took 0.3 to 1.0 eV from a metal with trapped electrons, 0.2 ± 0.1 from a hydride's metal and 0.1 ± 0.2 from an O beside a vacancy. Beside a charged defect that was alone, with no free carriers, the shifts would be roughly 0.2 eV higher for each positive charge and lower for each negative one, which can be 100% of them, and that isn't added. The few drawn atoms leave the zero of the shifts with a hole unsure by about 0.04 eV, or 8% of a shift of 0.5 eV. In five defects' cells, a cutoff of 600 eV or four k-points moved r²SCAN's shifts by at most 0.01 eV, or 2% of their mean size. Between gases, such shifts were within about 5% of those of PySCF with all electrons, though each metal had only two or three gases. No larger cell was tried, and no second code has repeated a film.", "lab_check": "Against hydroxyls' measured O 1s shifts in eight crystalline hydroxides and oxyhydroxides, r²SCAN's were 14% (0.16 eV) off on average, mostly too small, which passes our bar of 25%. LAK's and HSE06's were 12% off. In amorphous InGaZnO₄, ZnGa₂O₄ and ZnAl₂O₄, seven separations of O 1s from a metal's line, less the same in that metal's own oxide, were 92% (0.23 eV) off in r²SCAN, which misses that bar, though the sources themselves scatter by 0.1 to 0.3 eV. The shifts of metal–metal bonds in GaSe and InSe had the right sign and were 33% too small, but are too few for a test. No shift at a vacancy or a hydride was checked.", "series": "XPS shifts: single H atoms in oxygen vacancies in amorphous In–Ga oxide (In:Ga = 1:1)", "cell": {"name": "cell 6, site 109", "atoms_with_no_defect": "In36 Ga36 O108", "side_Å": 13.23, "film's_density_g/cm³": 6.02}, "charge": "+1", "hydrogen_is": "H on metal", "metals_about_the_vacant_site_in_the_perfect_film": "InGa2", "atoms_within_4_Å_of_the_defect_or_described_below,_by_their_numbers_in_this_cell,_xyz_in_Å": "the vacant site: 0.19 -0.18 -0.16; H 179: 0.00 0.00 0.00; Ga 63: -1.08 0.80 0.81; In 12: 0.27 -0.84 -2.37; O 128: 2.18 -0.31 -1.59; O 120: -0.04 1.29 -2.33; O 173: -2.21 -0.65 1.40; Ga 48: 2.81 -1.22 -0.18; O 162: 0.06 2.90 0.18; O 74: -2.32 1.78 -0.27; O 75: 1.99 -2.06 1.24; O 169: -1.10 1.54 2.50; O 89: -1.42 -2.77 -1.38; O 83: 1.47 -0.14 3.05; In 4: -2.56 -2.26 0.26; In 31: 1.05 2.95 -1.73; O 166: -1.49 -0.47 -3.49; O 93: 3.78 -0.17 0.95; Ga 64: -1.60 3.44 -0.53; O 144: 1.07 -2.73 -2.88", "about_this_form": ["A wider search in r²SCAN has since found a lower form at this site and charge."], "atoms": [{"line": "O 1s of atom 83", "is": "the most changed O within 4 Å", "neighbours_(and_how_many_O_each_metal_has)": "Ga at 1.85 Å (5 O), Ga at 1.90 Å (6 O), Ga at 1.95 Å (5 O)", "from_the_defect_Å": 3.39, "in_the_perfect_film": "Ga at 1.86 Å (5 O), Ga at 1.94 Å (6 O), Ga at 1.96 Å (5 O)", "moved_from_there_Å": 0.09, "initial-state_shift_in_r²SCAN_eV": -0.71, "of_which_the_change_from_the_perfect_film_eV": -0.22, "shift_with_the_hole_eV": {"r²SCAN": -0.56, "LAK": -0.62, "HSE06": -0.59}}, {"line": "Ga 2p of atom 63", "is": "the nearest metal to an H on metal", "neighbours": "O at 1.85, 1.91 and 1.93 Å; H at 1.57 Å; nearest metal Ga at 3.00 Å", "from_the_defect_Å": 1.57, "in_the_perfect_film": "O at 1.85, 1.85, 1.89 and 1.90 Å; nearest metal Ga at 3.00 Å", "moved_from_there_Å": 0.05, "initial-state_shift_in_r²SCAN_eV": -0.17, "of_which_the_change_from_the_perfect_film_eV": -0.18, "shift_with_the_hole_eV": {"r²SCAN": -0.25, "LAK": -0.29, "HSE06": -0.28}}], "other_atoms_within_4_Å": {"columns": "the atom (and its neighbours), its distance from the defect in Å, its initial-state shift in r²SCAN, and the change in that from the perfect film, in eV", "rows": ["In 12 (5 O, was 6 O) 2.31 0.07 0.03", "O 128 (InGa2, was In2Ga2) 2.46 -0.06 0.05", "O 120 (In2Ga) 2.62 -0.49 0.04", "O 173 (In2Ga) 2.70 -0.38 -0.11", "Ga 48 (4 O) 2.82 -0.27 -0.12", "O 162 (In2Ga) 2.90 0.20 -0.09", "O 74 (InGa2) 2.94 0.09 -0.21", "O 75 (InGa2) 2.96 -0.52 -0.04", "O 169 (InGa2) 3.14 -0.59 -0.16", "O 89 (In3) 3.28 -0.27 0.15", "In 4 (4 O) 3.42 0.15 0.09", "In 31 (5 O) 3.57 -0.09 -0.07", "O 166 (InGa2) 3.74 -0.01 -0.06", "O 93 (Ga3) 3.76 -0.22 -0.03", "Ga 64 (4 O) 3.83 0.25 -0.11", "O 144 (In2Ga) 3.83 -0.20 -0.03"]}, "initial-state_shifts_in_r²SCAN_of_the_cell's_107_O": {"mean_change_from_the_perfect_film_of_the_12_within_4_Å_eV": -0.06, "greatest_eV": {"here": 1.06, "at_the_same_sites_in_the_perfect_film": 1.14}, "number_over_+0.8_eV": {"here": 1, "at_the_same_sites_in_the_perfect_film": 1}}, "rough_addition_to_the_shifts_beside_the_defect_if_it_were_alone,_with_no_background_or_free_carriers,_as_a_point_charge_in_the_film's_calculated_static_permittivity_eV": 0.2, "mean_seconds_for_one_hole_on_16_vCPUs,_with_the_last_two_starting_from_r²SCAN's_orbitals": {"the start in PBEsol": 242, "r²SCAN": 352, "LAK": 489, "HSE06": 2142}, "run_times": ["r²SCAN ground state, with core levels and field gradients, in VASP, 2 runs (180 atoms): 664 to 775 s each on 16 vCPUs (AMD EPYC).", "single points with a core hole in r²SCAN, then LAK, then HSE06, in VASP, 2 runs (180 atoms): 2,738 to 3,714 s each on 16 vCPUs (AMD EPYC, Intel Xeon).", "LAK ground state, with core levels and field gradients, in VASP (180 atoms): 596 s on 16 vCPUs (AMD EPYC).", "HSE06 ground state, with core levels and field gradients, in VASP (180 atoms): 3,171 s on 16 vCPUs (AMD EPYC)."]}